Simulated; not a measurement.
{"material": "Ce(111) on LiYF₄(101) (scheelite structure)", "family": "metal films on oxides and halides", "design": {"metal": "Ce(111)", "substrate": "LiYF4(101)"}, "method": "The DFT code. r²SCAN+rVV10 with PAW at 450 eV, with spin where the film is Fe, Co, Ni or Cr. A film of four planes (six for Ga, Sb and Bi) is strained to share a cell with the ceramic's slab, usually of up to 140 atoms. PET-MAD picks the best of 16 placings, and DFT relaxes the ceramic's upper half and the film's two nearest planes, with the rest of the film rigid. Barriers use the bulk's HSE06 band edges. Each material's crystal, surface energy and band edges were calculated once beforehand, and aren't among a design's timed runs.", "check_against_measurements": {"summary": "The work of adhesion was compared with published wetting, mostly read at second hand (Harding 1970, Ogino 1973, Li 1992, Gladkikh 2015, and others). Nearly all is of liquid drops, whose works were divided by 0.78, the median ratio of the liquids' measured tensions to the calculated surface energies. On 46 pairs, changes were 0.73 J/m² off, against 0.84 for predicting none, but changes of substrate alone were no better than predicting none, and Fe, Co and Ni on silica came out about 1 J/m² too low. So the least change is supported only for a change of metal. A single contact angle, fitted to all pairs, does better, at 0.60. Pairs that reacted in the laboratory were left out, though some are allowed here, such as Ti on MgO. The angle was not scored, and the height and the barrier are unchecked. Three pairs that were found later, on Y₂O₃ and BaTiO₃, were missed by 0.4 to 0.6 J/m², and leave those figures nearly as they are. Only 16 of the listed crystals were compared, so the rest are unchecked, as are films of Sb, Bi and compounds.", "properties": {"work of adhesion": {"bar": "missed, with an error in a change of 0.73 J/m² where at most 0.45 was allowed, and 73% of signs right where 80% were needed", "least_change_taken_as_resolved": "0.8 J/m²"}}, "failed": {"a work of adhesion's change between two substrates": "an error in a change of 0.68 J/m², against a bar of 0.45 and 0.60 for predicting no change"}}, "no_result": "A structure did not settle.", "run_times": ["search of a film's placings with PET-MAD (112 atoms): 70 s on 16 vCPUs (Intel Xeon).", "r²SCAN+rVV10 relaxation of a slab, 14 runs (40 to 112 atoms): 1,371 to 10,469 s each on 16 vCPUs (AMD EPYC, Intel Xeon).", "r²SCAN+rVV10 relaxation of a slab (72 atoms): 51 s on 16 vCPUs (AMD EPYC)."]}